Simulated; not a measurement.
{"formula": "Pt7BiSb2", "space_group": "I4/mmm", "property": "electric field gradients and quadrupole couplings", "method": {"name": "r²SCAN", "program": "dft", "known_error": "These runs use's own PAW data, which differ from the ground state's."}, "notes": ["Spin–orbit coupling is left out, which can move the gradients at and beside Pt, Bi and Sb. In our tests it moved some heavy elements' by next to nothing, and Bi's in Bi₂Se₃ by over half."], "structure": {"cell": {"a": 3.975, "c": 23.687}, "sites": [["Pt", "2a", 0, 0, 0], ["Pt", "4d", 0, 0.5, 0.25], ["Pt", "8g", 0, 0.5, 0.0956], ["Bi", "2b", 0, 0, 0.5], ["Sb", "4e", 0, 0, 0.1709]], "relaxed_in": "r²SCAN", "starting_structure": "a calculated one from the Alexandria database"}, "values": {"sites": {"Pt1": {"Vzz_1e21_V_per_m2": -15.5, "asymmetry": 0.0}, "Pt2": {"Vzz_1e21_V_per_m2": 19.9, "asymmetry": 0.0}, "Pt3": {"Vzz_1e21_V_per_m2": 12.0, "asymmetry": 0.27}, "Bi": {"Vzz_1e21_V_per_m2": 27.4, "asymmetry": 0.0, "Vzz_axis": "along c", "isotope": "209Bi", "quadrupole_coupling_size_MHz": 280, "highest_NQR_line_MHz": 46.6}, "Sb": {"Vzz_1e21_V_per_m2": -4.6, "asymmetry": 0.0, "isotope": "121Sb", "quadrupole_coupling_size_MHz": 60.4, "highest_NQR_line_MHz": 18.1}}}, "ground_state": {"method": "r²SCAN", "program": "dft", "energy_above_hull_meV_per_atom": 65, "magnetic_order": "none"}, "notes_on_the_results": {"notes": ["The gradients are for atoms at rest. Vzz is the tensor's principal value of largest size. A coupling is the size of eQVzz/h, for the isotope's tabulated quadrupole moment Q (Stone, IAEA, INDC(NDS)-0833, 2021, and for Bi arXiv:2503.19488). A site's number counts its element's sites in the structure's order.", "By Löwdin's projections in the DFT code, Bi's p orbital along the axis of Vzz holds 1.00 electrons, and the two across it 1.02 each on average. These counts move charge from anions to cations, so they compare only between sites with like neighbours, and to about 0.03 electron. In our tests an imbalance of under 0.2 electron followed the gradient poorly.", "The gradient at Pt1, Pt2 and Pt3 is what is left of large parts that cancel.", "At Pt1, Pt2, Pt3 and Sb, a coarser mesh of k-points may change the gradient by up to a quarter, or by 0.04 × 10²¹ V/m² where it is small.", "We haven't compared a gradient at Pt1, Pt2 and Pt3 with measurement, so the known error doesn't cover it."]}, "run_times": {"this_property": ["r²SCAN single point with electric field gradients (10 atoms, 2,304 k-points): 2.0 min on 4 vCPUs (Intel Xeon).", "r²SCAN single point with electric field gradients on a coarser k-mesh as a check (10 atoms, 1,024 k-points): 89 s on 4 vCPUs (Intel Xeon).", "r²SCAN single point (10 atoms, 675 k-points): 27 s on 4 vCPUs (AMD EPYC).", "Together these used 16 vCPU-minutes."]}}